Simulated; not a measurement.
{"property": "capture of carriers at a defect's level", "host": "α-quartz SiO₂", "formula": "SiO2", "space_group": "P3_221", "defect": "Zr on a site of Si next to Zr on a site of Si", "symbol": "Zr_Si–Zr_Si", "level": "(+1/0)", "series": ["Capture at the levels of Zr_Si–Zr_Si in α-quartz SiO₂", "Capture at the (+1/0) level of Zr_Si in α-quartz SiO₂, alone and with a neighbouring defect"], "method": "Every value is calculated by DFT, and not measured, in our plane-wave PAW DFT code. Each is under its method's name: the screened hybrid HSE06; DD-r²SCAN, which is r²SCAN with a share of 1/ε∞ = 0.417 of unscreened exact exchange; the middle-range hybrid HISS; or plain r²SCAN, whose gap is too narrow. The cell has 144 sites, on r²SCAN's lattice, with one mean-value k-point and smooth cutoffs centred on 510 eV (HSE06 and HISS) and 540 eV (DD-r²SCAN and r²SCAN). Each charge's start came from a search of many sites, shapes and spins in r²SCAN and HSE06, on an earlier build. HSE06 relaxed those starts. To find two states that a downhill path joins, one charge's structure is then given the other charge and relaxed. Each method relaxed both states at those spins, and followed each along the line through the minima, with closed shells kept unpolarised. Lower electronic states were searched for at both minima's structures, and not at the other points. The points take a looser SCF tolerance than the default, which moved a test's energy by under 0.2 meV. Where the carrier leaves its orbital on the defect, the difference of the two curves is extended as a straight line. Levels have Kumagai and Oba's correction (Phys. Rev. B 89, 195205), and count from that method's own band edges. The ions beyond the cell are added, as a second vibration that a point charge displaces, to the relaxation energies, Huang–Rhys factors, light, barriers and cross-sections. Cross-sections follow Alkauskas, Yan and Van de Walle (Phys. Rev. B 90, 075202), on each method's anharmonic curves. All take HSE06's electron–phonon coupling with the bands within 26 meV of the edge, uncorrected for the cell's charge, and a point charge's Sommerfeld factor at HSE06's harmonic mean mass. That analysis is by our own code. There is no spin–orbit coupling, dispersion term, vibrational entropy or narrowing of the gap by vibrations.", "lab_check": {"result": "This kind missed most of the marks that were set before it was compared with measurements. Only its levels passed. The figures are HSE06's, mostly for Si, Ge and GaN, and no gate oxide or silicon nitride was checked.", "levels": "Passed in HSE06 and DD-r²SCAN, and missed in the other two. 55 of 57 were found, and missed by 0.13 eV on average (10% of the gap), and by up to 0.67. DD-r²SCAN's missed by 0.13, HISS's by 0.18 and r²SCAN's by 0.28. Differences within a host missed by 0.14 eV, which is 90% of their mean size, though those over 0.2 eV had the right sign in 93% of pairs. The only three in oxides (Ga₂O₃ and ZnO) were all about 0.4 eV too shallow (34 to 71% of their depth). HSE06's gaps of GaN and AlN are 8% too narrow, and the other hybrids' 5 to 16% too wide. Oxides' gaps may be further off.", "relaxation_energies": "Missed. 20 were too large by 0.17 eV on average (53% of the measured mean), as an offset and not a factor, and the other hybrids' were larger still. In GaN about 0.07 eV of that comes from how the measured ones are defined. Changes within a host were good to 28%, and those over 0.1 eV had the right sign in 96% of pairs. Ten phonon energies were 37% too low, largely as they leave out the ions beyond the cell.", "light": "Missed. All 16 energies were too low, by 0.45 eV on average (17%; DD-r²SCAN's missed by 12% and HISS's by 11%) and by up to 1.3 in ZnO, though changes over 0.2 eV within a host all had the right sign. Ten widths in GaN were within 11% on average, but their order was unreliable.", "cross_sections": "Missed badly. 30 of 44 got a value. The 16 that release under three times their relaxation energy were off by a median factor of 10, and by up to 10⁵. The other 14 were off by a median factor of about 6,000, and by up to 10¹⁰ or more, nearly all too low, as were all 7 at attractive centres.", "barriers": "Missed. The cross-sections' own had a value for only 11, which missed by 0.02 eV on average, or as much as their size. Of the 16 classical barriers on the curves, 8 were under 0.1 eV, and the rest were 0.12 to 2.3 eV. So a high barrier or a small cross-section here doesn't show that the real capture is slow."}, "known_error": "A random sample, of 69 levels of 25 defects, was repeated in HSE06 in a cell about twice as large, at one k-point. In gaps over 2 eV the levels moved by 0.3% of the gap on average, the relaxation energies by 1.5% of their mean and the barriers by 5% of theirs. In narrower gaps those were 1.3%, 7% and 27%, the last mostly in a few cases. Cross-sections typically moved under twofold, but at worst by over 10⁵ (in Ge). By the later, fuller set of those repeats, about one in nine distances between the minima, and one in seven Huang–Rhys factors, moved by 10% or more. Searching 26 crossings in all coordinates changed their barriers by about 20% of their mean, and lowered 5 by over 0.1 eV. In a small cell, VASP's HSE06 repeated 172 sums of the two relaxation energies to 0.3% of their mean in the wider gaps, and to 0.5% in the narrower. In one more it ended in another electronic state, and was 55% higher. A barrier that rests on an extended curve is rough. Searching 61 defects again, with three times the random moves, found a lower state at 7 of their 183 stable charges (4%).", "definitions": "Q is the mass-weighted distance along the straight line from the higher charge's minimum (x = 0) to the lower's (x = 1). A charge's relaxation energy is its energy at the other's structure above its own minimum. Its phonon energy is from the cell's curvature along Q about that minimum, and its Huang–Rhys factor counts the phonons in its relaxation. A barrier on the curves is the least classical energy at which the two states meet, with the carrier at its band's edge. Tunnelling or a crossing off the line can make a real activation energy far lower, and a repulsive centre's field adds to it. Marcus's is (released − λ)²/4λ, for the mean relaxation energy λ, where the two are within twofold. A capture is inverted if it releases more than the final charge's relaxation energy. Light's energies are vertical ones, between the level and that band's edge. They're given where they lie in the gap and both charges keep the carrier on the defect, and don't show that it glows. A width is at half height, for a Gaussian. It takes one vibration along the line for all those in the cell, and so is narrower than they would give wherever soft and stiff ones both take part. A cross-section is for direct capture by many phonons alone, into one final structure, and is the coefficient over √(3kT/m), with the density-of-states mass. It leaves out capture through excited or hydrogen-like states, other vibrations, Auger capture and light, so a real one can be far larger. The carrier is taken to be in its band, though many oxides trap holes by themselves. A host's atom between the sites, with an empty site beside it, has sometimes just swung aside by about 1 Å, with its bonds whole. A small v is a vacancy.", "notes_with_values_in_HSE06_unless_they_name_another_method": ["Some of these results are doubtful; see the notes after them."], "band_gap_eV": {"HSE06": 7.82, "DD-r²SCAN": 10.58, "HISS": 8.97, "r²SCAN": 6.61}, "level_above_valence_band_eV": {"HSE06": 0.74, "DD-r²SCAN": 2.55, "HISS": 1.44, "r²SCAN": 0.01}, "distance_between_the_minima_u½Å": {"HSE06": 8.05, "DD-r²SCAN": 8.77, "HISS": 8.54, "r²SCAN": 7.99}, "longest_move_of_an_atom_Å": {"HSE06": 0.62, "DD-r²SCAN": 0.65, "HISS": 0.63, "r²SCAN": 0.58}, "part_of_each_relaxation_energy_from_ions_beyond_the_cell_eV": 0.33, "states": [{"charge": 1, "net_spin_μB": 1, "structure_in_HSE06": "One Zr lies between the sites, with 6 O at 1.91 to 2.83 Å. One Zr lies 0.40 Å from a 4-fold site of Si, with 4 O at 1.91 to 2.11 Å. A 4-fold site of Si is empty, 1.13 Å from the Zr and 2.71 Å from the Zr. Those two atoms are 3.78 Å apart.", "relaxation_is_a_rough_one_from_an_extended_curve_in": "HSE06, HISS and r²SCAN", "relaxation_energy_eV": {"HSE06": 1.75, "DD-r²SCAN": 2.26, "HISS": 2.16, "r²SCAN": 1.5}, "phonon_energy_meV": {"HSE06": 21, "DD-r²SCAN": 21, "HISS": 21, "r²SCAN": 19}, "Huang_Rhys_factor": {"HSE06": 71.0, "DD-r²SCAN": 96.0, "HISS": 92.0, "r²SCAN": 65.0}}, {"charge": 0, "net_spin_μB": 0, "structure_in_HSE06": "One Zr lies 0.50 Å from a 4-fold site of Si, with 4 O at 1.91 to 1.94 Å. One Zr lies on a 4-fold site of Si, with 4 O at 1.91 to 1.94 Å. Those two atoms are 3.48 Å apart.", "relaxation_energy_eV": {"HSE06": 2.14, "DD-r²SCAN": 2.4, "HISS": 2.33, "r²SCAN": 1.91}, "phonon_energy_meV": {"HSE06": 21, "DD-r²SCAN": 21, "HISS": 21, "r²SCAN": 18}, "Huang_Rhys_factor": {"HSE06": 91.0, "DD-r²SCAN": 100.0, "HISS": 98.0, "r²SCAN": 88.0}}], "electron_capture": {"reaction": "Zr_Si–Zr_Si(+1) + e⁻ → Zr_Si–Zr_Si(0)", "centre": "attractive", "energy_released_eV": {"HSE06": 7.09, "DD-r²SCAN": 8.03, "HISS": 7.53, "r²SCAN": 6.6}, "barrier_on_the_curves_eV": {"HSE06": "over 2.5", "DD-r²SCAN": "over 2.5", "HISS": "over 2.5", "r²SCAN": "over 2.5"}, "Marcus's_barrier_eV": {"HSE06": "over 2.5", "DD-r²SCAN": "over 2.5", "HISS": "over 2.5", "r²SCAN": "over 2.5"}, "emitted_light_eV": {"HSE06": 4.95, "DD-r²SCAN": 5.63, "HISS": 5.2, "r²SCAN": 4.69}, "its_width_at_0_K_eV": {"HSE06": 0.58, "DD-r²SCAN": 0.58, "HISS": 0.58, "r²SCAN": 0.58}, "absorbed_light_that_frees_the_carrier_eV": {"DD-r²SCAN": 10.29}, "doubts_on_the_cross_section": "In HSE06 the capture releases over three times its relaxation energy, where one vibration gives far too little, and other routes usually take over. An attractive centre often captures much faster through its hydrogen-like states.", "direct_multiphonon_cross_section_at_300_K_cm²": {"HSE06": "under 1e-24", "DD-r²SCAN": "under 1e-24", "HISS": "under 1e-24", "r²SCAN": "under 1e-24"}, "in_HSE06": {"coupling_eV_per_u½Å": 0.023, "coupling_taken_at": "Zr_Si–Zr_Si(+1)", "Sommerfeld_factor_at_300_K": 25.0}}, "hole_capture": {"reaction": "Zr_Si–Zr_Si(0) + h⁺ → Zr_Si–Zr_Si(+1)", "centre": "neutral", "energy_released_eV": {"HSE06": 0.74, "DD-r²SCAN": 2.55, "HISS": 1.44, "r²SCAN": 0.01}, "barrier_rests_on_an_extended_curve_in": "HSE06, DD-r²SCAN and r²SCAN", "barrier_on_the_curves_eV": {"DD-r²SCAN": 0.02}, "Marcus's_barrier_eV": {"HSE06": 0.19, "DD-r²SCAN": 0.0, "HISS": 0.07, "r²SCAN": 0.42}, "emitted_light_eV": {"DD-r²SCAN": 0.29}, "absorbed_light_that_frees_the_carrier_eV": {"HSE06": 2.87, "DD-r²SCAN": 4.95, "HISS": 3.77, "r²SCAN": 1.92}, "doubts_on_the_cross_section": "The coupling along the line is very weak, as it is where symmetry forbids it, so other vibrations, or a band just past the edge, may carry the capture.", "direct_multiphonon_cross_section_at_300_K_cm²": {"HSE06": 4e-19, "DD-r²SCAN": 1.4e-15, "HISS": 7.1e-17, "r²SCAN": 3.2e-23}, "its_range_among_the_hybrids_in_decades": 3.5, "in_HSE06": {"coupling_eV_per_u½Å": 0.0027, "coupling_taken_at": "Zr_Si–Zr_Si(+1)", "Sommerfeld_factor_at_300_K": 1.0, "coefficient_at_300_K_cm³_per_s": 2.3e-12, "cross_section_cm²": {"150 K": 2e-21, "450 K": 3e-18}, "its_activation_energy_near_300_K_eV": 0.15}}, "agreement_between_methods": {"the_level_lies": {"in the gap's lower half": "HSE06, DD-r²SCAN, HISS and r²SCAN"}, "the_lower_barrier_on_the_curves_is": {"the hole's": "HSE06, DD-r²SCAN, HISS and r²SCAN"}, "the_electron's_capture_is": {"inverted": "HSE06, DD-r²SCAN, HISS and r²SCAN"}, "the_hole's_capture_is": {"not inverted": "HSE06, HISS and r²SCAN", "inverted": "DD-r²SCAN"}, "range_of_λ_among_the_hybrids_as_percent_of_its_mean": 18}, "atoms_in_HSE06": {"orbital_that_takes_the_carrier": "By Löwdin's projections at x = 0.5 and one k-point, which can make like atoms differ, it has 69% on O1 (mostly p), 10% on O7 (mostly p) and 5% on O3 (mostly p), and 1% on the half of the atoms that is furthest from the defect.", "bonds_and_near_distances_that_change_most_Å_from_+1_to_0": ["O9–Zr1 2.829 → 3.627", "O8–Zr1 2.362 → 3.015", "O1–Zr1 2.173 → 1.910", "O1–Zr2 2.105 → 1.912", "O8–Si2 1.693 → 1.641", "O8–Si1 1.677 → 1.636"], "columns": "atom | place at x = 0, in Å from the defect's middle | move to x = 1, in Å | moments at x = 0 and 1, in μB | Bader charges likewise", "nearest_atoms": ["Zr1 | -0.16 -1.31 -0.95 | -0.14 0.48 0.36 | 0.00 0.00 | 2.71 2.68", "Zr2 | 0.43 1.68 1.29 | 0.06 0.17 0.21 | 0.03 0.00 | 2.71 2.69", "O1 | -0.82 0.20 0.46 | 0.23 0.22 0.37 | 0.83 0.00 | -0.75 -1.26", "O2 | 1.53 -0.33 -0.75 | 0.07 -0.25 -0.17 | 0.00 0.00 | -1.50 -1.51", "O3 | -0.79 -2.31 0.54 | -0.15 -0.08 -0.21 | 0.04 0.00 | -1.45 -1.51", "O4 | 1.57 2.57 0.04 | 0.06 -0.03 0.04 | 0.01 0.00 | -1.47 -1.51", "O5 | 1.63 1.14 2.69 | 0.07 0.07 0.19 | 0.00 0.00 | -1.47 -1.50", "O6 | -0.54 3.06 2.19 | -0.15 0.13 0.03 | 0.00 0.00 | -1.47 -1.50", "O7 | -1.34 -0.12 -1.93 | -0.04 0.12 -0.04 | 0.06 0.00 | -1.44 -1.50", "O8 | -0.89 -2.85 -2.59 | 0.00 -0.09 -0.07 | 0.00 0.00 | -1.66 -1.68", "O9 | 1.00 -3.86 -1.31 | 0.07 -0.21 -0.10 | 0.00 0.00 | -1.67 -1.68", "O10 | 2.15 -1.26 -3.06 | 0.20 0.12 -0.28 | 0.00 0.00 | -1.68 -1.68", "Si1 | -0.37 -4.35 -2.06 | 0.00 -0.03 -0.02 | 0.00 0.00 | 3.34 3.34", "Si2 | -1.80 -2.38 -3.94 | 0.03 -0.05 -0.01 | 0.00 0.00 | 3.34 3.35"]}, "curves_in_HSE06": {"columns": "x | Q in u½Å | the cell's energy in eV above its own minimum, of Zr_Si–Zr_Si(+1) | of Zr_Si–Zr_Si(0). Brackets mark a point that the curve leaves out, as one charge's electrons are changing their state there or before it, and a dash one that wasn't obtained.", "points": ["-0.72 | -5.78 | 2.628 | 6.871", "-0.55 | -4.43 | 1.425 | 5.115", "-0.38 | -3.07 | 0.628 | 3.755", "-0.23 | -1.84 | 0.206 | 2.813", "0.00 | 0.00 | 0.000 | 1.804", "0.17 | 1.34 | 0.081 | 1.289", "0.33 | 2.68 | 0.276 | 0.890", "0.50 | 4.03 | 0.520 | 0.561", "0.67 | 5.37 | 0.763 | 0.284", "0.83 | 6.71 | (0.936) | 0.081", "1.00 | 8.05 | (0.986) | 0.000", "1.23 | 9.88 | (1.187) | 0.193", "1.39 | 11.21 | (1.599) | 0.622", "1.57 | 12.67 | (2.347) | 1.409", "1.76 | 14.20 | – | 2.596"]}, "host_crystal": {"primitive_cell_Å": ["4.9192 0.0000 0.0000", "-2.4596 4.2602 0.0000", "0.0000 0.0000 5.4160"], "supercell_matrix": [[-2, 1, 0], [-2, -3, 0], [2, 1, 2]], "nearest_image_Å": 13, "means_over_directions_in_r²SCAN": {"optical_permittivity": 2.4, "static_permittivity": 4.5, "mean_longitudinal_optical_phonon_meV": 124}, "masses_of_one_band_and_valley_in_HSE06": {"electron": {"density_of_states": 0.49, "harmonic_mean": 0.49}, "hole": {"density_of_states": 4.2, "harmonic_mean": 3.0}}}, "notes_on_the_results": {"notes_with_values_in_HSE06_unless_they_name_another_method": ["In Zr_Si–Zr_Si(+1), Zr has left its site.", "In the search for starts this pair at 0 lay above its separated parts at every Fermi level, so there it isn't bound, and would last only while they can't move.", "In HSE06, DD-r²SCAN and HISS an atom moves by over 0.6 Å, so one straight vibration describes the change only roughly.", "A level that involves a strongly relaxed state can depend on the cell. "]}, "run_times": ["HSE06 relaxation and search for lower electronic states in our DFT code, 3 runs (144 atoms): 20 to 34 s each on one H100.", "HSE06 in our DFT code: both charges' relaxations, the points of both curves, and the searches for lower electronic states (144 atoms): 152 s on one H100.", "HSE06 relaxation of the perfect supercell, and band edges in the primitive cell, in our DFT code (144 atoms): 15 s on one H200.", "HSE06 electron–phonon couplings with the band edges in our DFT code (144 atoms): 79 s on one H100.", "DD-r²SCAN in our DFT code: both charges' relaxations, the points of both curves, and the searches for lower electronic states (144 atoms): 234 s on one H100.", "DD-r²SCAN relaxation of the perfect supercell, and band edges in the primitive cell, in our DFT code (144 atoms): 14 s on one H200.", "HISS in our DFT code: both charges' relaxations, the points of both curves, and the searches for lower electronic states (144 atoms): 277 s on one H100.", "HISS relaxation of the perfect supercell, and band edges in the primitive cell, in our DFT code (144 atoms): 24 s on one H200.", "r²SCAN in our DFT code: both charges' relaxations, the points of both curves, and the searches for lower electronic states (144 atoms): 679 s on 32 vCPUs (AMD EPYC 9755).", "r²SCAN relaxation of the perfect supercell, and band edges in the primitive cell, in our DFT code (144 atoms): 10 s on 32 vCPUs (AMD EPYC)."]}